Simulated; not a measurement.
{"material": "amorphous Si₉₄Al₆ oxynitride with 38% N", "family": "silicate glasses and oxynitrides", "design": {"base": "Si", "second": "Al", "second_percent": 6, "third": null, "third_percent": 0, "fourth": null, "fourth_percent": 0, "nitrogen": 38}, "nominal_atomic_percent": {"Al": 2.26, "N": 23.69, "O": 38.65, "Si": 35.4}, "method": "One cell of this glass, which learned potentials quenched from the melt and DFT then relaxed. One cell's values scatter about the glass's. Springs kept the hot anions from pairing. So fast a quench leaves more disorder than a real glass has, and the composition may really crystallise or unmix. VASP then calculated the cells in r²SCAN+rVV10 at one k-point, without spin. A cell counts as relaxed if no force is over 0.15 eV/Å. A learned potential proposes how the ions follow a strain or a field, and directions in which it slides are pinned. That can leave one cell's modulus a fifth too high. The moduli are Voigt's averages, an upper bound. Neighbours are counted within 1.32 times the cation's usual distance to its three nearest anions, and their means are over the cations. The mean bond length averages each kind of bond's median. The formation energy is from the elements' crystals and molecules, whose runs had their own cutoff and k-meshes, with no correction. The electrons' responses are plain r²SCAN's. The spectrum is of independent electrons on a finer mesh, with the empty bands raised by HSE06's shift. Tauc's line is fitted where α is 30,000 to 200,000 per cm, and no gap is given where it ends well below the cells' lowest transitions. The index is at 633 nm, from ε∞ in a finite field, with that spectrum's dispersion.", "check_against_measurements": {"summary": "Against measurements on dense films and bulk glasses of oxides and oxynitrides, this method's mean error, and its root-mean-square error in a change, were: density 1% low and 5% (45 cases); Young's modulus 18% low and 21% (29 cases); index 1% high and 3% (34 cases); dielectric constant κ 3% low and 37% (76 cases); Tauc gap 13% low and 23% (31 cases, and 1 with no value). Over amorphous materials of all sorts, they were 1% high and 2% for 50 bond lengths, and 1% high and 13% for 53 coordination numbers. No formation energy or thermal conductivity was compared.", "properties": {"density": {"bar": "met", "least_change_taken_as_resolved": "12%"}, "Young's modulus": {"bar": "missed, with an error in a change of 21% (23% among films), against a bar of 11% and 64% for predicting no change", "least_change_taken_as_resolved": "26%"}, "refractive index": {"bar": "missed, with an error in a change of 4.1% among films, against a bar of 3.5% and 19% for predicting no change", "least_change_taken_as_resolved": "7%"}, "dielectric constant κ": {"bar": "missed, with an error in a change of 37% (45% among films), against a bar of 15% and 90% for predicting no change", "least_change_taken_as_resolved": "57%"}, "Tauc gap": {"bar": "missed, with an error in a change of 23%, against a bar of 9% and 39% for predicting no change", "least_change_taken_as_resolved": "26%"}, "mean bond length": {"bar": "missed, with an error in a change of 2.7% among films, against a bar of 2% and 22% for predicting no change", "least_change_taken_as_resolved": "4%"}, "mean coordination number": {"bar": "missed, with an error in a change of 13% (15% among films), against a bar of 10% and 69% for predicting no change", "least_change_taken_as_resolved": "17%"}}}, "atoms_in_the_cell": {"Al": 2, "N": 24, "O": 39, "Si": 36}, "density_g_per_cm3": 2.34, "youngs_modulus_gpa": 106.841, "mean_coordination": 3.974, "mean_bond_length_angstrom": 1.692, "formation_energy_ev_per_atom": -2.112, "static_dielectric_constant": 4.665, "refractive_index": 1.614, "tauc_gap_ev": 5.143, "bulk_modulus_gpa": 63.552, "shear_modulus_gpa": 43.794, "electronic_dielectric_constant": 2.558, "hse06_gap_between_levels_at_gamma_ev": 3.316, "failures": [], "structure_from_the_learned_potential": {"cubic_cell_side_angstrom": 11.3, "positions_angstrom": {"Al": [[10.889, 4.182, 7.646], [6.05, 5.371, 8.142]], "N": [[1.177, 6.272, 5.802], [10.312, 5.932, 7.521], [5.16, 5.21, 3.787], [7.108, 11.173, 5.493], [10.12, 6.19, 1.746], [5.746, 8.243, 3.841], [1.112, 11.031, 2.978], [8.119, 7.893, 7.266], [1.169, 8.884, 10.121], [9.841, 7.74, 9.321], [9.616, 3.265, 8.608], [5.613, 4.212, 0.478], [3.575, 3.902, 2.36], [9.842, 10.107, 5.989], [6.589, 0.255, 8.52], [7.93, 8.836, 4.716], [5.738, 9.436, 6.632], [0.326, 8.488, 7.242], [7.136, 2.884, 9.937], [8.628, 4.361, 11.185], [7.827, 5.469, 8.739], [1.077, 11.238, 6.057], [10.232, 8.638, 0.545], [2.46, 4.546, 4.793]], "O": [[7.503, 6.204, 4.516], [1.407, 4.378, 7.76], [2.006, 1.861, 1.443], [4.78, 0.725, 6.587], [9.36, 0.862, 4.175], [8.049, 9.528, 10.22], [10.059, 7.468, 5.402], [0.477, 1.933, 4.166], [2.984, 0.951, 4.522], [0.998, 6.666, 0.35], [4.697, 2.062, 10.068], [1.009, 9.064, 4.687], [3.222, 7.193, 4.109], [10.927, 10.343, 9.014], [6.853, 0.479, 10.901], [1.362, 8.79, 1.724], [0.055, 1.543, 8.021], [7.253, 3.622, 4.261], [8.174, 7.817, 2.363], [2.555, 1.921, 6.918], [9.601, 3.305, 3.178], [5.563, 7.094, 8.103], [1.123, 6.264, 2.991], [9.091, 0.655, 9.392], [4.641, 6.553, 1.819], [11.221, 3.798, 5.925], [4.859, 4.566, 9.124], [10.471, 8.836, 3.106], [9.011, 1.245, 6.811], [7.455, 2.647, 1.699], [8.167, 7.014, 0.004], [4.477, 2.868, 5.062], [0.952, 4.235, 1.354], [6.122, 4.922, 6.419], [10.693, 1.365, 1.855], [1.976, 0.066, 8.823], [0.875, 11.295, 0.077], [7.771, 5.116, 2.141], [3.042, 3.776, 11.077]], "Si": [[8.857, 0.208, 5.576], [6.473, 8.142, 7.408], [8.059, 3.638, 2.854], [11.193, 8.709, 8.871], [3.828, 3.987, 4.068], [1.963, 6.165, 4.358], [0.854, 0.72, 1.538], [7.798, 11.057, 9.766], [6.462, 9.55, 5.031], [4.649, 6.993, 3.423], [1.399, 0.612, 4.454], [1.42, 0.872, 7.482], [6.173, 1.482, 9.765], [2.362, 3.42, 1.214], [9.023, 8.278, 10.688], [1.346, 4.547, 6.147], [0.261, 9.74, 6.031], [8.982, 6.628, 8.246], [8.393, 4.022, 9.478], [8.707, 5.708, 0.878], [6.106, 11.185, 6.934], [7.384, 7.61, 3.742], [9.771, 7.889, 2.02], [0.668, 8.264, 0.318], [11.169, 6.959, 6.512], [3.717, 1.631, 5.806], [0.71, 9.388, 3.105], [4.888, 4.908, 1.867], [6.543, 4.941, 4.897], [7.185, 3.467, 0.285], [9.734, 1.625, 8.232], [10.35, 1.883, 3.376], [0.998, 10.61, 9.908], [0.473, 5.76, 1.598], [9.045, 8.599, 5.917], [4.54, 3.695, 10.42]]}}, "structure_relaxed_by_dft": {"cubic_cell_side_angstrom": 11.285, "positions_angstrom": {"Al": [[10.869, 4.179, 7.646], [6.021, 5.368, 8.134]], "N": [[1.132, 6.244, 5.767], [10.268, 5.917, 7.482], [5.143, 5.206, 3.786], [7.126, 11.176, 5.512], [10.102, 6.173, 1.752], [5.729, 8.24, 3.838], [1.114, 11.009, 2.962], [8.08, 7.887, 7.243], [1.169, 8.866, 10.097], [9.829, 7.718, 9.293], [9.613, 3.267, 8.626], [5.597, 4.19, 0.485], [3.558, 3.9, 2.359], [9.828, 10.107, 5.98], [6.595, 0.254, 8.527], [7.923, 8.856, 4.684], [5.734, 9.446, 6.616], [0.324, 8.471, 7.218], [7.128, 2.874, 9.941], [8.61, 4.363, 11.175], [7.8, 5.456, 8.722], [1.072, 11.229, 6.041], [10.235, 8.611, 0.537], [2.465, 4.539, 4.808]], "O": [[7.475, 6.219, 4.534], [1.398, 4.394, 7.755], [2.017, 1.84, 1.431], [4.791, 0.74, 6.59], [9.38, 0.9, 4.192], [8.053, 9.511, 10.205], [10.026, 7.472, 5.381], [0.529, 1.95, 4.127], [3.01, 0.91, 4.511], [0.993, 6.632, 0.337], [4.685, 2.041, 10.07], [1.021, 9.047, 4.678], [3.208, 7.178, 4.11], [10.908, 10.322, 8.983], [6.844, 0.469, 10.908], [1.376, 8.76, 1.717], [0.074, 1.552, 8.035], [7.248, 3.628, 4.27], [8.164, 7.794, 2.355], [2.554, 1.926, 6.889], [9.607, 3.332, 3.172], [5.544, 7.085, 8.107], [1.138, 6.235, 2.968], [9.096, 0.662, 9.415], [4.637, 6.55, 1.814], [11.207, 3.748, 5.933], [4.849, 4.534, 9.11], [10.464, 8.825, 3.095], [9.012, 1.257, 6.834], [7.451, 2.642, 1.713], [8.156, 7.011, 0.0], [4.481, 2.856, 5.038], [0.933, 4.2, 1.35], [6.081, 4.913, 6.414], [10.678, 1.374, 1.849], [1.976, 0.052, 8.797], [0.851, 11.282, 0.061], [7.738, 5.116, 2.144], [3.029, 3.775, 11.066]], "Si": [[8.86, 0.234, 5.584], [6.431, 8.14, 7.394], [8.056, 3.644, 2.862], [11.178, 8.684, 8.845], [3.818, 3.979, 4.063], [1.952, 6.149, 4.347], [0.85, 0.714, 1.528], [7.799, 11.043, 9.773], [6.464, 9.569, 5.017], [4.633, 6.997, 3.417], [1.414, 0.606, 4.436], [1.423, 0.877, 7.465], [6.168, 1.472, 9.764], [2.354, 3.404, 1.217], [9.028, 8.262, 10.666], [1.336, 4.53, 6.136], [0.256, 9.726, 6.015], [8.944, 6.617, 8.218], [8.374, 4.018, 9.473], [8.686, 5.707, 0.883], [6.113, 11.178, 6.938], [7.366, 7.619, 3.736], [9.759, 7.876, 2.017], [0.682, 8.236, 0.309], [11.13, 6.951, 6.484], [3.728, 1.62, 5.788], [0.721, 9.366, 3.095], [4.876, 4.905, 1.864], [6.522, 4.945, 4.896], [7.178, 3.464, 0.3], [9.738, 1.63, 8.252], [10.361, 1.911, 3.372], [0.993, 10.588, 9.885], [0.461, 5.729, 1.589], [9.012, 8.606, 5.902], [4.526, 3.677, 10.413]]}}, "run_times": ["melt and quench on the learned potential PET-MAD-S 1.6 (with VASP's single points, to correct its pressure), 6 runs (98 to 101 atoms): 6,389 to 8,489 s each on 4 vCPUs (AMD EPYC).", "r²SCAN+rVV10 relaxation in VASP, 6 runs (98 to 101 atoms): 223 to 512 s each on 16 vCPUs (AMD EPYC).", "r²SCAN response to a field in VASP, 4 runs (98 to 101 atoms): 648 to 1,506 s each on 16 vCPUs (AMD EPYC).", "r²SCAN response to a field in VASP (again, by damped steps, as the Born charges had missed their sum rule), 2 runs (101 atoms): 1,867 to 2,035 s each on 16 vCPUs (AMD EPYC).", "r²SCAN+rVV10 force constants in VASP, 4 runs (98 to 101 atoms): 424 to 717 s each on 16 vCPUs (AMD EPYC).", "r²SCAN+rVV10 elastic constants in VASP, 6 runs (98 to 101 atoms): 532 to 1,091 s each on 16 vCPUs (AMD EPYC, Intel Xeon).", "HSE06 levels in VASP, 4 runs (98 to 101 atoms): 119 to 161 s each on 16 vCPUs (AMD EPYC).", "r²SCAN optical spectrum in VASP, 4 runs (98 to 101 atoms): 331 to 745 s each on 16 vCPUs (AMD EPYC, Intel Xeon)."]}